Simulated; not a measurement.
{"reaction": "ZrH → Zr + H", "what": "Loss of H from zirconium monohydride as a radical, in the gas", "about": "Each species is calculated as one uncharged molecule in vacuum, in its lowest form found, whatever its form in a real solid, liquid or vapour. Molecules are chosen to fill series, and some have never been made.", "series": ["Loss of H from MH as a radical, in the gas", "Loss of X from ZrX as a radical, in the gas", "Loss of H from ZrHₙ as a radical, in the gas"], "method": {"program": "The DFT code, in Gaussian basis sets, with all electrons and scalar relativity (X2C).", "structures": "Shapes, conformers and spins were searched with the learned potential OrbMol-v2. The lowest few of each spin were then relaxed in PBE0-D3(BJ), which also gave the harmonic vibrations. That used x2c-TZVPPall on C and H, and the energies' basis on other atoms.", "energies": "Single points on those structures, each with a search for lower electronic states, in x2c-TZVPPall (quadruple zeta from K on) with added diffuse functions, and with no counterpoise correction. Open shells are unrestricted, and so is a singlet where that lowers it. Each species has the spin that is lowest in ωB97M-V, which is the main method. ωB97M(2) is a double hybrid. Its second-order term can fail badly for a partly filled d shell, above all in the first row.", "CCSD(T)": "On restricted Hartree–Fock orbitals, in x2c-TZVPPall, plus MP2's change on going to x2c-QZVPPall with added diffuse functions. Hf to Hg instead have cc-pwCVTZ-PP and cc-pwCVQZ-PP, with core potentials. The valence is correlated, with any shells just under it, and the rest is frozen. It isn't extrapolated to a complete basis.", "thermal_terms": "An ideal gas at 1 bar, of rigid rotors with PBE0-D3(BJ)'s unscaled harmonic vibrations. The entropy of modes under about 100 cm⁻¹ is damped by Grimme's formula. Only one conformer counts, so entropies and free energies of floppy molecules are rough. All the methods share these terms, and the spin–orbit shift.", "charges_and_bond_orders": "Intrinsic charges and spin populations come from the DFT code's own form of intrinsic atomic orbitals, and bond orders are Wiberg–Mayer indices in similar orbitals.", "spin_orbit_coupling": "Only degenerate radicals' first-order lowering is counted, from their PBE0 orbitals, or for a free atom from the DFT code's built-in PBE atom."}, "check_against_measurements": "This reaction counts as unchecked, as the check had too few cases like it. On 30 measured transition metals' bond enthalpies (nearly all to F, Cl or methyl, and none of them to Zr or Hf), ωB97M-V is off by a mean of 18 kJ/mol (4.8%), and passes the marks that were set beforehand.", "check_of_the_search": "Of 139 random reactions that were searched again, with 2.5 times the effort and other random starts, 0 of 263 species and 2 of 32 saddles came out over 4 kJ/mol lower. The largest fall in a barrier was 41 kJ/mol (13%). The reaction enthalpies moved by a mean of 0.1 kJ/mol (0.04%). That leaves out 1 whose repeat hadn't ended.", "doubts": ["ZrH has a degenerate ground state, whose spin–orbit lowering (about 6 kJ/mol to first order) is treated only roughly, and may be missed in part or wholly. Every method shares that error.", "Zr has a degenerate ground state, whose spin–orbit lowering (about 9 kJ/mol to first order) is treated only roughly, and may be missed in part or wholly. Every method shares that error.", "Some of these results are doubtful; see the notes after them."], "products_less_reactants": {"enthalpy_at_298_K_kJ_per_mol": {"ωB97M-V": 247.8, "PBE0-D3(BJ)": 275.5, "r²SCAN-D4": 284.4, "ωB97M(2)": 243.8, "CCSD(T)": 232.4}, "agreement": "The 5 values agree on its sign. They span 52 kJ/mol, or 21% of ωB97M-V's.", "its_parts_kJ_per_mol": {"ωB97M-V electronic energy": 257.3, "spin–orbit shift": -3.3, "PBE0-D3(BJ) zero-point energy": -9.5, "heating to 298 K": 3.3}, "PBE0-D3(BJ)_entropy_at_298_K_J_per_mol_K": 80, "ωB97M-V_Gibbs_energy_at_1_bar_kJ_per_mol": {"298 K": 224, "500 K": 207, "700 K": 189}, "D3(BJ)_dispersion's_part_of_PBE0's_value_kJ_per_mol": 1.3}, "the_broken_bond_in_PBE0-D3(BJ)": {"ligand": "H", "distances_Å": {"Zr–H": 1.859}, "bond_order": 0.9, "relaxed_force_constant_N_per_m": 148, "ligand's_intrinsic_charge_e": -0.32, "ligand's_Bader_charge_e": -0.57, "electronic_energy_to_part_the_unrelaxed_fragments_kJ_per_mol": 283, "their_relaxation_afterwards_kJ_per_mol": {"the rest": 0, "the ligand": 0}}, "ceilings_on_the_rate": {"method": "A rough ceiling, as no path was searched: the equilibrium constant, times the rate at which the two products would rejoin if every collision of hard spheres 5 Å across did so, and at most kT/h. A barrier to rejoining, a change of spin or the need to line up makes the real rate lower, perhaps by powers of ten. It's the forward rate alone, in the high-pressure limit, so a small molecule at a reactor's pressure can be far slower, and a surface far faster. The rates aren't checked against measurements, and an error of 10 kJ/mol changes one 8-fold at 300 °C. The methods share their entropies, whose error can be tenfold too, and isn't in the spread.", "200 °C": {"log10_of_the_rate_per_s": {"ωB97M-V": -12.5, "PBE0-D3(BJ)": -15.6, "r²SCAN-D4": -16.6, "ωB97M(2)": -12.1, "CCSD(T)": -10.8}, "spread_across_methods_in_powers_of_ten": 5.7, "in_ωB97M-V": {"set_by": "the products' parting", "ΔH_kJ_per_mol": 250, "log10_of_the_prefactor_of_exp(−ΔH/RT)_per_s": 15.1}}, "300 °C": {"log10_of_the_rate_per_s": {"ωB97M-V": -7.8, "PBE0-D3(BJ)": -10.3, "r²SCAN-D4": -11.1, "ωB97M(2)": -7.4, "CCSD(T)": -6.3}, "spread_across_methods_in_powers_of_ten": 4.7, "in_ωB97M-V": {"set_by": "the products' parting", "ΔH_kJ_per_mol": 251, "log10_of_the_prefactor_of_exp(−ΔH/RT)_per_s": 15.1}}, "400 °C": {"log10_of_the_rate_per_s": {"ωB97M-V": -4.4, "PBE0-D3(BJ)": -6.5, "r²SCAN-D4": -7.2, "ωB97M(2)": -4.1, "CCSD(T)": -3.2}, "spread_across_methods_in_powers_of_ten": 4.0, "in_ωB97M-V": {"set_by": "the products' parting", "ΔH_kJ_per_mol": 252, "log10_of_the_prefactor_of_exp(−ΔH/RT)_per_s": 15.2}}}, "species": [{"species": "ZrH", "name": "zirconium monohydride", "formula": "HZr", "spin": "quartet", "⟨S²⟩_in_ωB97M-V": 3.755, "spins_tried": ["doublet", "quartet"], "electronic_energies_of_other_low_spins_over_this_one_kJ_per_mol": {"broken-symmetry doublet (a mixture of spins, with ⟨S²⟩ = 1.22 in ωB97M-V)": {"ωB97M-V": 7.2, "PBE0-D3(BJ)": 22.6, "r²SCAN-D4": 23.7, "ωB97M(2)": 12.0}}, "starts_relaxed": {"by the learned potential": 18, "by DFT, until clearly higher": 2}, "in_PBE0-D3(BJ)": {"bonds_to_the_centre": [{"ligand": "H", "count": 1, "distances_Å": {"Zr–H": 1.859}, "bond_order": 0.9, "relaxed_force_constant_N_per_m": 148, "ligand's_intrinsic_charge_e": -0.32}], "centre's_charge_e": {"intrinsic": 0.32, "Bader": 0.57}, "centre's_intrinsic_spin_population": 3.05, "dipole_moment_D": 2.62, "highest_filled_level_eV": -4.63, "orbital_gap_eV": 3.06, "zero_point_energy_kJ_per_mol": 9.5, "entropy_at_298_K_J_per_mol_K": 215, "strongest_harmonic_infrared_bands_[cm⁻¹,km/mol]": [[1589, 310]], "atoms_Å": "Zr 0.000 0.000 0.000; H -0.999 -1.544 -0.272"}}, {"species": "Zr", "name": "zirconium atom", "formula": "Zr", "spin": "triplet", "⟨S²⟩_in_ωB97M-V": 2.003, "spins_tried": ["singlet", "triplet", "quintet"], "electronic_energies_of_other_low_spins_over_this_one_kJ_per_mol": {"quintet": {"ωB97M-V": 36.9, "PBE0-D3(BJ)": -5.9, "r²SCAN-D4": -18.3, "ωB97M(2)": 46.5}, "broken-symmetry singlet (a mixture of spins, with ⟨S²⟩ = 1.00 in ωB97M-V)": {"ωB97M-V": 29.2, "PBE0-D3(BJ)": 21.2, "r²SCAN-D4": 18.5, "ωB97M(2)": 30.2}}, "in_PBE0-D3(BJ)": {"centre's_intrinsic_spin_population": 2.0, "dipole_moment_D": 0.0, "highest_filled_level_eV": -4.56, "orbital_gap_eV": 2.56, "zero_point_energy_kJ_per_mol": 0.0, "entropy_at_298_K_J_per_mol_K": 181, "atoms_Å": "Zr 0.000 0.000 0.000"}}, {"species": "H", "name": "hydrogen atom", "formula": "H", "smiles": "[H]", "spin": "doublet", "⟨S²⟩_in_ωB97M-V": 0.75}], "notes_on_the_results": {"doubts": ["In ωB97M-V the broken-symmetry doublet (a mixture of spins, with ⟨S²⟩ = 1.22 in ωB97M-V) of ZrH is only 7 kJ/mol higher, which is too little to be sure of its spin.", "The methods disagree on the spin of Zr: the quintet is lower in PBE0-D3(BJ) and r²SCAN-D4. Every value is for the triplet."]}, "run_times": ["search over shapes, conformers and spins, with the learned potential OrbMol-v2 (2 atoms): 11 s on 4 vCPUs (AMD EPYC).", "PBE0-D3(BJ) relaxations and vibrations, in the DFT code, 3 runs (1 to 2 atoms): 4 to 128 s each on 4 vCPUs (AMD EPYC, Intel Xeon).", "single points in four functionals, with PBE0's charges and bond orders, in the DFT code, 6 runs (1 to 2 atoms): 7 to 125 s each on 4 vCPUs (AMD EPYC, Intel Xeon).", "PBE0 single points without and with spin–orbit coupling, in the DFT code, 3 runs (1 to 2 atoms): 3 to 57 s each on 4 vCPUs (AMD EPYC).", "CCSD(T) in a triple-zeta basis, and MP2 in a quadruple-zeta one, in the DFT code, 3 runs (1 to 2 atoms): 2 to 64 s each on 4 vCPUs (AMD EPYC).", "PBE0-D3(BJ) single points of the two unrelaxed fragments, in the DFT code (1 atoms): 11 s on 4 vCPUs (AMD EPYC)."]}